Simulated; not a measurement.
{"formula": "MgZnCoF6", "space_group": "P-31c", "property": "relaxed structure and formation energy", "method": {"name": "r²SCAN+U (U = 2.3 eV on Co)", "program": "dft", "known_error": "On oxides and halides with a U in our tests, it missed measured formation enthalpies by 0.03 eV per atom and volumes by 1% on average. Its competing phases and elements may have used one too. Put on one zero, their energies agreed within 0.13 meV per atom in nine of ten, but about one magnetic run in fifty ended in another state."}, "notes": ["A learned potential took the relaxation's first steps, and DFT finished it. No distortion of lower symmetry was looked for, except any that an order of spins or orbitals brings, so the crystal may be unstable against one.", "The hull is built from a list of measured and predicted phases of these elements, in the same method. Most of those were relaxed by a learned potential and then loosely by DFT, which in a few left the potential's cell as it was.", "The energies of the metals with a U, and of O₂, F₂ and Cl₂, each have a shift that is fitted to measured formation enthalpies.", "In our tests on fluorides of Cr and Co, the method favoured the metal's higher valence by about 0.2 eV per metal atom, which bears on the energy above the hull.", "The formation energy is relative to hcp Mg, hcp Zn, Co's fitted energy and F₂'s fitted energy.", "Our list of phases has no other structure of this formula, so none was compared.", "In our tests on five chlorides and bromides, the gap in r²SCAN with a U was up to 1.5 eV too narrow. We have tested no fluoride, whose gap may be several eV too narrow.", "r²SCAN+U can choose the wrong magnetic order, or give one to a crystal that really has none."], "caution": "Some of these results are doubtful; see the notes after them.", "values": {"formation_energy_eV_per_atom": -2.905, "energy_above_hull_meV_per_atom": 34, "band_gap_eV": 4.11, "gap_is_direct": true, "least_direct_gap_eV": 4.11, "density_g_per_cm3": 4.35, "volume_Å3_per_atom": 11.14, "magnetic_order": "ferromagnetic", "kind_of_order_is_decided_in_this_method": false, "net_moment_μB_per_formula_unit": 3.0, "dimensions_of_bonding": 3, "is_polar": false, "nearest_neighbours_Å": {"Mg–F": 2.02, "Zn–F": 2.03, "Co–F": 2.04}, "neighbours": {"Mg": "6 F at 2.02 Å [MgF₆ octahedron]", "Zn": "6 F at 2.03 Å [ZnF₆ octahedron, angles 84 to 94°]", "Co": "6 F at 2.04 Å [CoF₆ octahedron, angles 84 to 95°]", "F": "1 Mg at 2.02 Å, 1 Zn at 2.03 Å and 1 Co at 2.04 Å"}, "shortest_distances_of_other_pairs_Å": {"Zn–Co": 2.96, "Mg–Zn": 3.69, "Mg–Co": 3.69}, "lowest_mixture_of_other_formulas": [{"formula": "CoF2", "space_group": "P4_2/mnm", "share_of_atoms": 0.333, "formation_energy_eV_per_atom": -2.363, "structure_is_from": "the Materials Project"}, {"formula": "MgF2", "space_group": "P4_2/mnm", "share_of_atoms": 0.333, "formation_energy_eV_per_atom": -3.849, "structure_is_from": "the Materials Project"}, {"formula": "ZnF2", "space_group": "P4_2/mnm", "share_of_atoms": 0.333, "formation_energy_eV_per_atom": -2.605, "structure_is_from": "the Materials Project"}], "energy_above_that_mixture_meV_per_atom": 34}, "structure": {"cell": {"a": 5.124, "c": 8.819}, "sites": [["Mg", "2b", 0, 0, 0], ["Zn", "2c", "1/3", "2/3", 0.25], ["Co", "2d", "2/3", "1/3", 0.25], ["F", "12i", -0.0023, 0.3256, 0.6274]], "relaxed_in": "r²SCAN+U (U = 2.3 eV on Co)", "before_relaxation": {"source": "a calculated one from the Alexandria database", "space_group": "P-31c", "cell": {"a": 5.195, "c": 8.978}, "sites": [["Mg", "2b", 0, 0, 0], ["Zn", "2c", "1/3", "2/3", 0.25], ["Co", "2d", "2/3", "1/3", 0.25], ["F", "12i", 0.0005, 0.3273, 0.6277]]}}, "notes_on_the_results": {"notes": ["The lowest orders that were compared lie within 1 meV per magnetic atom of each other, so in this method the crystal would order only below about 10 K, if at all, unless other pairs of spins couple more strongly.", "Through its 6 F, Mg shares corners with 6 Zn and 6 Co. Through its 6 F, Zn shares edges with 3 Co, and corners with 6 Mg. Through its 6 F, Co shares edges with 3 Zn, and corners with 6 Mg.", "The magnetic order is undecided, since the lowest states are too close to rank with confidence.", "Occupations of the d shells' natural orbitals, out of 1 for each spin, with U = 2.3 eV on Co: Co, majority 1.00 × 5 and minority 1.00 × 2, 0.09 × 2, 0.03.", "The electrons with a U may settle in several states, and this is the lowest that a search found in this cell.", "The band gap is direct, at Γ. Both edges of the gap belong to the minority spin. The valence bands are as high at M, to within 0.01 eV."]}, "run_times": {"relaxation_and_ground_state": ["The learned potential PET-OMat, first guess at the structure, which DFT may not use (18 atoms): 16 s on 4 vCPUs (Intel Xeon).", "r²SCAN+U single point, 9 runs (18 atoms, spin-polarised): from 10 s (48 k-points, light settings) to 18 s (96 k-points, light settings) on 4 vCPUs (AMD EPYC), summing to 1.9 min.", "r²SCAN+U single point, 6 runs (spin-polarised): from 10 s (36 atoms, 50 k-points, light settings) to 29 s (18 atoms, 320 k-points) on 16 vCPUs (AMD EPYC), summing to 94 s.", "r²SCAN+U search for the lowest filling of the orbitals, 2 runs (18 atoms, 18 k-points, spin-polarised, light settings): 9 to 72 s each on 4 vCPUs (AMD EPYC).", "r²SCAN+U relaxation (18 atoms, 48 k-points, spin-polarised, 6 steps): 14 s on 16 vCPUs (AMD EPYC).", "r²SCAN+U single point (18 atoms, 48 k-points, light settings): 12 s on 4 vCPUs (AMD EPYC).", "r²SCAN+U single point with band energies, 2 runs (18 atoms, 320 k-points, spin-polarised): 14 s (bands at 15 k-points) and 15 s (bands at 51 k-points) on 16 vCPUs (AMD EPYC).", "Together these used 52 vCPU-minutes."]}}